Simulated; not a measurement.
{"formula": "ZrS3", "space_group": "P2_1/m", "property": "the electronic and static permittivities, Born charges and optical vibrations at Γ", "method": {"name": "the dielectric response, starting from the crystal as relaxed in revPBE+D3", "program": "our DFT code", "run_in": "revPBE+D3", "as_run": ["Our DFT code calculated the response to a field and the vibrations at Γ by perturbation theory in revPBE+D3, for the relaxed crystal. The k-mesh may be coarse for the vibrations. It wasn't refined further, since a small error in their forces would change the static permittivity by under 4%."], "by_quantity": ["birefringence: revPBE+D3, of the electrons alone, at long wavelengths; in size", "refractive index: revPBE+D3, of the electrons alone, at long wavelengths"], "in_general": "Perturbation theory gives the electronic permittivity and, except in most magnets, the Born charges. Where it can't take the ground state's functional, another stands in. Harmonic vibrations give the ions' part. Against measurements, r²SCAN's electronic permittivity was typically 5% off (HSE06's 2%), at worst 31% high or 66% low, and the top frequency 3%. Across 120 crystals, r²SCAN's static permittivity was typically 4% off below 20, and 21% above. Our DFT code gives the electrons' response and force constants. A repeat uses VASP. Our own scripts take slopes where runs give only forces or Berry phases, impose symmetry and sum rules, find the modes, and apply Gonze and Lee's formulas.", "caveats": ["In our tests r²SCAN's ε∞ was 7% above measurement in GaAs, but 29% in Cu₂O, whose band edge has d states."]}, "notes": ["Our DFT code calculated the response to a field and the vibrations at Γ by perturbation theory in revPBE+D3, for the relaxed crystal. The k-mesh may be coarse for the vibrations. It wasn't refined further, since a small error in their forces would change the static permittivity by under 4%."], "caution": "Some of these results are doubtful; see the notes after them.", "values": {"electronic_permittivity": 8.44, "static_permittivity": 11.6, "refractive_index": 2.905, "birefringence": 0.567, "lowest_optical_vibration_at_Γ_in_cm⁻¹": 85, "highest_vibration_at_Γ_without_the_longitudinal_shift_in_cm⁻¹": 512, "highest_vibration_at_Γ_with_the_longitudinal_shift_in_cm⁻¹": 512}, "structure": {"cell": {"a": 5.044, "b": 3.588, "c": 8.716, "beta": 97.14}, "sites": [["Zr", "2e", 0.2161, 0.25, 0.3406], ["S", "2e", 0.0354, 0.25, 0.8349], ["S", "2e", 0.6238, 0.25, 0.844], ["S", "2e", 0.7371, 0.25, 0.4425]], "relaxed_in": "revPBE+D3", "starting_structure": "a calculated one from the Materials Project"}, "notes_on_the_results": {"notes": ["Electronic permittivity ε∞, with the ions held: 9.81 along b, and from 6.57 to 8.94 in the plane of a and c, with a mean of 8.44. Well below the gap and above the vibrations, the mean gives a refractive index of 2.905, and the birefringence is 0.567. Light that passes straight through the layers has indices of 2.991 and 3.131, which differ by 0.141. In revPBE+D3, whose gaps are usually too narrow, the least direct gap is only 1.13 eV, so the index and the figures that follow from it may be too large. In our tests r²SCAN's ε∞ was 7% above measurement in GaAs, but 29% in Cu₂O, whose band edge has d states.", "Born charges in e, as means over directions: Zr +3.48 (principal values +2.17, +2.70 and +5.58), S1 −0.85 (principal values −1.57, −0.82 and −0.17), S2 −0.75 (principal values −1.62, −0.70 and +0.06), S3 −1.88 (principal values −2.39, −2.11 and −1.13).", "Static permittivity, with the ions free and the cell held: 16.9 along b, and from 7.21 to 10.6 in the plane of a and c, with a mean of 11.6. For a field straight across the layers it is 7.21. Of the 3.13 that the ions add to the mean, 2.15 comes from the vibration at 249 cm⁻¹ (kinetic energy 51% Zr and 49% S) and 0.39 from that at 320 cm⁻¹ (60% S and 40% Zr). The lowest vibration that adds 0.1 or more is at 218 cm⁻¹ (99% S), and adds 0.17. The polar vibrations' mean frequency, weighted by what each adds and taken over inverse squares, is 254 cm⁻¹. That leaves out those under 143 cm⁻¹, which together add only 0.06.", "Optical vibrations at Γ, without the longitudinal shift, run from 85 to 512 cm⁻¹, and number 21. The lowest one's kinetic energy is 79% S and 21% Zr, and the highest one's 98% S. With the field that a long polar wave brings, the polar vibrations reach 511 cm⁻¹ at most, so the highest frequency is still the 512 of one that isn't polar."], "on_the_method": {"caveats": ["In revPBE+D3, whose gaps are usually too narrow, the least direct gap is only 1.13 eV, so the index and the figures that follow from it may be too large."]}}, "run_times": {"this_calculation": ["Our DFT code, revPBE+D3 DFPT Γ-point phonons, permittivity and Born charges with their ground state (8 atoms, 150 k-points, further k-points of its own for the field's response): 23 s on 16 vCPUs (AMD EPYC)."]}}